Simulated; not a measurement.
{"formula": "VRhSi", "space_group": "Pnma", "property": "electric field gradients and quadrupole couplings", "method": {"name": "r²SCAN", "program": "dft", "known_error": "In our tests on 74 crystals, none a known magnet or with a U, 83 quadrupole couplings lay typically 10% from the measured ones, but small ones can be far off, and in four salts with nearly degenerate d orbitals Fe's Mössbauer splittings were mostly 1.6 to 3 times too large."}, "notes": ["The gradients are for atoms at rest. Vzz is the tensor's principal value of largest size. A coupling is the size of eQVzz/h, for the isotope's tabulated quadrupole moment Q (Stone, IAEA, INDC(NDS)-0833, 2021).", "The gradients are those of the magnetic state, whose order, uneven filling of the orbitals or slight distortion can give a site a gradient or an asymmetry that the structure's symmetry forbids. Where it makes a site's atoms differ, the largest is given. An NQR line leaves out the hyperfine field of that order, which would split it.", "The remaining notes are on the crystal's structure and ground state.", "r²SCAN can give a metal moments that are too large, or that the real one lacks, and can choose the wrong order.", "r²SCAN's large moments on V made several metals' volumes over 5% too large in our tests."], "caution": "Some of these results are doubtful; see the notes after them.", "structure": {"cell": {"a": 6.027, "b": 3.86, "c": 7.093}, "sites": [["V", "4c", 0.026, 0.25, 0.1862], ["Rh", "4c", 0.1531, 0.25, 0.5604], ["Si", "4c", 0.2613, 0.25, 0.8804]], "relaxed_in": "r²SCAN", "starting_structure": "a calculated one from the Open Quantum Materials Database"}, "values": {"sites": {"V": {"Vzz_1e21_V_per_m2": 1.97, "asymmetry": 0.68, "Vzz_axis": "along a", "isotope": "51V", "quadrupole_coupling_size_MHz": 2.48, "highest_NQR_line_MHz": 0.506}, "Rh": {"Vzz_1e21_V_per_m2": 0.5, "asymmetry": 0.01}, "Si": {"Vzz_1e21_V_per_m2": 2.15, "asymmetry": 0.06}}}, "ground_state": {"method": "r²SCAN", "program": "dft", "energy_above_hull_meV_per_atom": 0, "magnetic_order": "antiferromagnetic"}, "notes_on_the_results": {"notes": ["By Löwdin's projections, V's d orbitals hold 3.87 electrons, and dxy + dx²−y² − (dxz + dyz)/2 − dz² is +0.12, with z along the axis of Vzz. These counts move charge from anions to cations, so they compare only between sites with like neighbours, and to about 0.03 electron. A positive imbalance makes Vzz more positive, but uneven p orbitals, which aren't counted, often outweigh it.", "At Rh and Si, a coarser mesh of k-points may change the gradient by up to a quarter, or by 0.04 × 10²¹ V/m² where it is small."]}, "run_times": {"this_property": ["r²SCAN single point with electric field gradients, 2 runs (12 atoms, spin-polarised): 55 s (540 k-points) and 96 s (1,176 k-points) on 16 vCPUs (AMD EPYC).", "r²SCAN single point (12 atoms, 540 k-points, spin-polarised): 77 s on 16 vCPUs (AMD EPYC).", "Together these used 61 vCPU-minutes."]}}